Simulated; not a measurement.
{"material": "amorphous SiO₂/largely crystalline HfO₂ with an oxide layer of 75% Sr and 25% Y", "family": "dipole layers between amorphous silica and largely crystalline hafnia", "design": {"dopant": "Y", "codopant": "Sr", "share": 75}, "added_cations_1e14_per_cm2": {"Sr": 5.44, "Y": 1.81}, "method": "Learned potentials made this structure. NEP89 quenched the two films, and PET-MAD relaxed them, and then, with every mass set to 25 u, melted the middle of the stack at 5000 K, held it at 3200 K for 4.5 ps, cooled it to 1400 K in 9 ps and then to 100 K, and relaxed it. r²SCAN at 500 eV (PAW, Γ point, dipole correction) then relaxed it for up to 12 steps, towards 0.12 eV/Å. Atoms tagged 0 stayed where the potentials put them, and those tagged 2 moved as one body. The undoped stacks' and crystalline oxides' values were calculated beforehand in the DFT code, with the same PAW files. A threshold shift is the vacuum step of a blank, which is the same stack with a layer of HfO₂, less this stack's.", "check_against_measurements": "This method missed its check: for six elements, differences between mean shifts were 0.32 V off, where 0.25 was allowed and predicting no change gives 0.44. That supports a large change's direction, and not its size. The other quantities are unchecked. Measured with Sr alone, in other stacks: the most negative of five caps of unknown dose (Kirsch et al., Applied Physics Letters, 2008), whose shifts were 0.25 to 0.6 V in size (Sivasubramani et al., VLSI Symposium 2007). Measured with Y alone, in other stacks: −0.14 V for 0.1 nm of its oxide, and −0.22 V for 0.7 nm (Zheng et al., IEEE Transactions on Electron Devices, 2022).", "limits": "There is no silicon channel, gate metal or fixed charge, and the layer was put at the interface by hand. The potentials have no explicit long-range electrostatics. PET-MAD's energies favour large dipoles more than r²SCAN's do, so it probably exaggerates differences between layers. The slab's free faces can set its gap. The melt's height is fixed by an assumed volume for each oxide, which the added thickness mostly repeats.", "note": "This is one small glass. Its step scatters from glass to glass by 0.6 to 1.2 V, depending on the layer, so only the mean of many is a prediction. A state's shares are as the DFT code divides it among the atoms, and another division would give other shares.", "zero_of_the_shifts": "The blank only adds HfO₂ to HfO₂, which should shift nothing, yet its vacuum step lies 0.26 ± 0.05 V from that of the stack with no layer, for an unknown cause. So the zero of these shifts is unsure by about that much, and those from the blank were mostly more negative than the measured ones.", "threshold_shift_of_all_cells_V": {"mean": -1.021, "standard_error": 0.069, "cells": 126, "mean_from_the_stack_with_no_layer": -0.76}, "r2SCAN": {"vacuum_step_hafnia_less_silica_eV": 0.109, "slab_gap_eV": 3.959, "highest_filled_state_shares": {"O": 0.95, "Si": 0.0, "Hf": 0.05, "Y": 0.0, "Sr": 0.0}, "lowest_empty_state_shares": {"O": 0.65, "Si": 0.28, "Hf": 0.01, "Y": 0.01, "Sr": 0.05}, "threshold_shift_V": -1.668, "largest_force_left_eV_per_angstrom": 0.107, "dopants": {"Sr": {"effective_coordination_number": 5.28, "oxygen_bond_angstrom": 2.552, "share_of_its_oxygens_on_Si": 0.39, "share_of_its_oxygens_on_Hf": 0.68}, "Y": {"effective_coordination_number": 4.89, "oxygen_bond_angstrom": 2.229, "share_of_its_oxygens_on_Si": 0.6, "share_of_its_oxygens_on_Hf": 0.5}}, "Si_O_Si_bridges": 43, "oxygens_on_one_Si": 10, "O_O_bonds": 0}, "structure_from_the_learned_potentials": {"cell_angstrom": [10.5, 10.5, 29.0], "elements": "O O Si O O O O Si Si O O Si O O O Si O O Si Si Si O O Si O O O Si O O Si Si O O O O O Si Si O O O Si Si O O Si O O Si O O O O O O O O O Si O Si Si O O O O Si Si O O Si O Hf O Hf O Hf Hf O O Hf Hf O O O O Hf O O O O O O O Hf O Hf O Hf O Hf O O Hf O O Hf O O O Hf O Hf O O O O O Hf O O O Hf O O O O Hf Hf O Hf Hf Hf O O O Hf O O O O O Hf Y O Y Sr O Sr Sr O O Sr O Sr O O O Sr O", "tags": "01110100010100111001001000001100110001001010111011101010000110101111011111221112112122221122211211111212211122222222111112111212122112122221122211111111111111111", "positions_angstrom": [[2.293, 9.936, 7.14], [7.837, 0.509, 9.92], [6.57, 7.928, 12.081], [2.501, 7.944, 10.822], [10.026, 10.475, 7.345], [7.971, 5.396, 10.114], [7.614, 9.796, 6.037], [3.198, 8.731, 6.546], [0.568, 2.601, 8.613], [2.875, 0.161, 10.586], [9.346, 1.275, 5.248], [5.696, 9.899, 13.918], [1.461, 1.271, 8.621], [9.196, 4.045, 5.38], [3.546, 1.664, 12.586], [6.557, 6.132, 9.744], [9.652, 4.532, 12.015], [6.15, 9.936, 8.192], [1.002, 10.329, 8.04], [8.151, 4.448, 11.443], [3.392, 6.002, 7.422], [3.493, 7.612, 7.699], [1.096, 4.106, 13.755], [0.441, 7.893, 5.746], [5.853, 1.203, 6.23], [0.282, 7.858, 7.387], [1.754, 5.787, 7.489], [6.083, 5.442, 6.688], [7.12, 4.899, 12.608], [6.038, 9.429, 12.384], [0.398, 6.431, 8.198], [9.341, 2.633, 6.169], [5.448, 5.332, 10.656], [3.651, 2.766, 10.218], [2.081, 8.043, 5.474], [0.166, 2.857, 7.071], [4.703, 9.292, 6.064], [3.0, 4.12, 9.65], [6.062, 10.117, 6.576], [10.09, 9.16, 5.164], [4.567, 4.417, 13.16], [6.029, 2.026, 8.691], [5.546, 5.307, 12.326], [9.2, 10.286, 5.94], [0.84, 9.494, 9.491], [1.468, 3.774, 9.212], [1.86, 9.457, 10.84], [9.614, 5.577, 7.602], [10.124, 1.701, 19.602], [3.871, 1.364, 11.053], [9.741, 2.408, 9.502], [6.267, 6.156, 8.131], [2.899, 3.435, 15.938], [4.55, 5.86, 6.221], [5.829, 0.947, 14.26], [10.116, 6.56, 5.234], [7.469, 5.895, 5.914], [5.995, 3.833, 6.692], [8.076, 2.392, 7.149], [6.289, 0.593, 9.377], [4.278, 9.238, 14.429], [9.087, 5.544, 6.025], [8.76, 1.733, 10.602], [3.85, 4.76, 8.392], [0.944, 6.427, 12.37], [2.718, 5.313, 10.726], [6.672, 7.644, 10.436], [1.702, 6.537, 10.947], [6.465, 2.39, 7.174], [7.772, 2.922, 11.064], [0.498, 6.581, 9.79], [0.111, 5.205, 13.168], [6.361, 4.519, 20.223], [8.37, 0.548, 19.724], [4.686, 0.46, 21.826], [8.178, 1.722, 23.405], [0.838, 4.245, 18.035], [1.108, 5.583, 19.598], [1.6, 2.192, 16.701], [6.424, 2.873, 23.834], [4.849, 4.749, 18.086], [5.0, 8.171, 16.039], [9.924, 4.307, 22.303], [1.759, 0.954, 15.198], [4.685, 5.71, 21.821], [9.931, 0.431, 23.779], [1.174, 0.465, 21.822], [4.68, 6.969, 23.402], [9.856, 8.257, 16.111], [3.023, 7.862, 16.334], [9.933, 8.123, 23.832], [8.181, 8.438, 22.019], [4.683, 8.436, 22.014], [8.302, 9.826, 18.108], [1.083, 9.58, 18.037], [4.679, 1.722, 23.405], [6.599, 9.974, 20.158], [4.685, 5.913, 19.75], [2.337, 1.573, 18.474], [6.36, 4.774, 16.885], [5.605, 9.663, 17.2], [1.175, 1.722, 23.404], [9.887, 6.896, 19.704], [1.175, 3.189, 22.012], [1.177, 6.973, 23.399], [6.261, 6.502, 15.835], [8.093, 4.706, 17.936], [9.495, 3.214, 18.397], [6.434, 0.432, 23.777], [4.678, 3.184, 22.01], [2.927, 5.68, 23.764], [9.931, 9.559, 22.306], [8.174, 5.715, 21.822], [2.926, 4.303, 22.3], [8.175, 3.188, 22.014], [1.169, 5.713, 21.819], [2.811, 9.621, 20.044], [1.136, 6.967, 17.999], [2.82, 6.851, 19.834], [9.865, 8.322, 18.134], [4.739, 7.567, 18.25], [2.928, 8.12, 23.83], [3.004, 4.398, 20.189], [6.532, 8.636, 18.716], [9.777, 4.437, 20.144], [6.428, 5.68, 23.778], [7.963, 7.322, 18.089], [6.428, 8.121, 23.836], [2.698, 8.238, 18.414], [6.434, 9.555, 22.308], [8.186, 0.464, 21.824], [1.228, 0.339, 19.649], [8.084, 5.896, 19.717], [6.426, 4.307, 22.305], [7.716, 2.035, 18.572], [9.926, 2.874, 23.832], [2.928, 0.43, 23.772], [8.18, 6.97, 23.406], [2.927, 2.871, 23.83], [6.746, 9.052, 14.895], [9.965, 9.679, 20.124], [1.18, 8.439, 22.008], [9.924, 5.681, 23.774], [2.931, 9.555, 22.305], [8.284, 7.371, 14.926], [9.856, 5.936, 14.393], [4.389, 2.698, 14.418], [1.506, 5.512, 15.97], [1.033, 9.607, 12.208], [1.034, 1.802, 12.974], [9.312, 9.175, 11.099], [9.56, 1.017, 11.761], [10.066, 2.337, 16.698], [1.676, 9.17, 14.743], [5.496, 6.896, 12.739], [7.344, 0.935, 16.299], [5.292, 0.69, 10.627], [6.411, 7.081, 20.084], [8.063, 7.797, 12.695], [4.496, 2.528, 19.514], [6.112, 3.183, 15.865]]}, "structure_after_r2SCAN": {"cell_angstrom": [10.5, 10.5, 29.0], "elements": "O O Si O O O O Si Si O O Si O O O Si O O Si Si Si O O Si O O O Si O O Si Si O O O O O Si Si O O O Si Si O O Si O O Si O O O O O O O O O Si O Si Si O O O O Si Si O O Si O Hf O Hf O Hf Hf O O Hf Hf O O O O Hf O O O O O O O Hf O Hf O Hf O Hf O O Hf O O Hf O O O Hf O Hf O O O O O Hf O O O Hf O O O O Hf Hf O Hf Hf Hf O O O Hf O O O O O Hf Y O Y Sr O Sr Sr O O Sr O Sr O O O Sr O", "tags": "01110100010100111001001000001100110001001010111011101010000110101111011111221112112122221122211211111212211122222222111112111212122112122221122211111111111111111", "positions_angstrom": [[2.293, 9.936, 7.14], [7.87, 0.479, 9.864], [6.675, 7.817, 11.999], [2.528, 7.89, 10.764], [10.026, 10.475, 7.345], [7.98, 5.247, 10.023], [7.614, 9.796, 6.037], [3.198, 8.731, 6.546], [0.568, 2.601, 8.613], [2.943, 0.074, 10.455], [9.346, 1.275, 5.248], [5.771, 9.781, 13.719], [1.461, 1.271, 8.621], [9.196, 4.045, 5.38], [3.517, 1.594, 12.481], [6.587, 6.038, 9.718], [9.702, 4.45, 11.887], [6.15, 9.936, 8.192], [1.002, 10.329, 8.04], [8.179, 4.363, 11.388], [3.392, 6.002, 7.422], [3.493, 7.612, 7.699], [1.195, 4.024, 13.568], [0.441, 7.893, 5.746], [5.853, 1.203, 6.23], [0.282, 7.858, 7.387], [1.754, 5.787, 7.489], [6.083, 5.442, 6.688], [7.171, 4.845, 12.556], [6.187, 9.343, 12.192], [0.398, 6.431, 8.198], [9.341, 2.633, 6.169], [5.471, 5.252, 10.624], [3.651, 2.716, 10.134], [2.081, 8.043, 5.474], [0.166, 2.857, 7.071], [4.703, 9.292, 6.064], [3.003, 4.095, 9.637], [6.062, 10.117, 6.576], [10.09, 9.16, 5.164], [4.605, 4.36, 13.121], [6.029, 2.026, 8.691], [5.591, 5.243, 12.294], [9.2, 10.286, 5.94], [0.852, 9.461, 9.453], [1.467, 3.778, 9.194], [1.905, 9.407, 10.775], [9.614, 5.577, 7.602], [10.221, 1.423, 19.252], [3.876, 1.311, 10.964], [9.757, 2.387, 9.516], [6.267, 6.156, 8.131], [3.031, 3.255, 15.767], [4.55, 5.86, 6.221], [5.926, 0.824, 14.036], [10.116, 6.56, 5.234], [7.469, 5.895, 5.914], [5.995, 3.833, 6.692], [8.076, 2.392, 7.149], [6.314, 0.588, 9.368], [4.348, 9.125, 14.182], [9.087, 5.544, 6.025], [8.775, 1.675, 10.596], [3.85, 4.76, 8.392], [0.941, 6.396, 12.348], [2.723, 5.271, 10.727], [6.76, 7.54, 10.364], [1.711, 6.502, 10.935], [6.465, 2.39, 7.174], [7.765, 2.832, 11.075], [0.498, 6.559, 9.786], [0.139, 5.099, 13.07], [6.447, 4.244, 19.885], [8.463, 0.279, 19.409], [4.783, 0.172, 21.492], [8.275, 1.434, 23.071], [0.943, 3.947, 17.7], [1.227, 5.293, 19.284], [1.671, 2.074, 16.539], [6.521, 2.585, 23.5], [4.939, 4.539, 17.755], [5.054, 7.974, 15.742], [10.021, 4.02, 21.969], [1.84, 0.837, 15.037], [4.782, 5.422, 21.487], [10.028, 0.143, 23.445], [1.272, 0.177, 21.488], [4.777, 6.681, 23.068], [9.993, 8.171, 15.833], [3.093, 7.614, 16.032], [10.031, 7.835, 23.498], [8.278, 8.15, 21.685], [4.78, 8.149, 21.68], [8.389, 9.592, 17.781], [1.216, 9.342, 17.714], [4.776, 1.434, 23.071], [6.701, 9.688, 19.831], [4.786, 5.663, 19.432], [2.467, 1.341, 18.229], [6.466, 4.591, 16.593], [5.644, 9.454, 16.931], [1.273, 1.434, 23.07], [9.972, 6.641, 19.399], [1.272, 2.901, 21.678], [1.274, 6.685, 23.065], [6.306, 6.318, 15.557], [8.185, 4.468, 17.637], [9.542, 2.952, 18.096], [6.532, 0.144, 23.443], [4.775, 2.896, 21.676], [3.024, 5.392, 23.43], [10.028, 9.272, 21.972], [8.271, 5.427, 21.488], [3.024, 4.015, 21.966], [8.272, 2.9, 21.68], [1.266, 5.425, 21.485], [2.903, 9.347, 19.736], [1.228, 6.711, 17.715], [2.918, 6.582, 19.538], [9.985, 8.097, 17.87], [4.82, 7.333, 17.943], [3.025, 7.832, 23.496], [3.092, 4.126, 19.846], [6.636, 8.39, 18.366], [9.888, 4.17, 19.809], [6.526, 5.392, 23.444], [8.093, 7.084, 17.686], [6.525, 7.834, 23.502], [2.804, 7.981, 18.139], [6.531, 9.267, 21.974], [8.283, 0.176, 21.49], [1.337, 0.087, 19.337], [8.197, 5.649, 19.395], [6.524, 4.019, 21.971], [7.774, 1.791, 18.313], [10.023, 2.586, 23.498], [3.025, 0.143, 23.438], [8.277, 6.682, 23.072], [3.024, 2.584, 23.496], [6.821, 8.91, 14.671], [10.066, 9.398, 19.774], [1.277, 8.152, 21.674], [10.022, 5.393, 23.44], [3.028, 9.268, 21.971], [8.371, 7.22, 14.833], [9.855, 5.71, 14.322], [4.474, 2.534, 14.272], [1.76, 5.343, 15.703], [1.075, 9.577, 12.129], [1.062, 1.707, 12.924], [9.345, 9.122, 11.08], [9.556, 0.939, 11.751], [10.09, 2.073, 16.402], [1.665, 9.049, 14.655], [5.558, 6.84, 12.671], [7.519, 0.761, 16.002], [5.333, 0.684, 10.621], [6.531, 6.818, 19.715], [8.169, 7.645, 12.588], [4.676, 2.276, 19.184], [6.245, 2.987, 15.615]]}, "run_times": ["melt and quench of 2 cells with the learned potential PET-MAD, 64 runs (161 atoms): 2,506 to 7,075 s each on 4 vCPUs (AMD EPYC, Intel Xeon).", "r²SCAN relaxation, 128 runs (161 atoms): 135 to 1,122 s each on 16 vCPUs (AMD EPYC, Intel Xeon).", "HSE06 single point, 4 runs (161 atoms): 545 to 1,214 s each on 16 vCPUs (AMD EPYC, Intel Xeon)."]}